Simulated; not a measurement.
{"formula": "Ni3ZnB", "space_group": "P6_3/mmc", "property": "relaxed structure and formation energy", "method": {"name": "r²SCAN", "program": "dft", "known_error": "On alloys and other crystals with few anions or none in our tests, it missed measured formation enthalpies by 0.05 eV per atom and volumes by 1.5% on average. Its competing phases and elements may have used any of our builds. Put on one zero, their energies agreed within 0.13 meV per atom in nine of ten, but about one magnetic run in fifty ended in another state."}, "notes": ["A learned potential took the relaxation's first steps, and DFT finished it. No distortion of lower symmetry was looked for, except any that an order of spins or orbitals brings, so the crystal may be unstable against one.", "The hull is built from a list of measured and predicted phases of these elements, in the same method. Most of those were relaxed by a learned potential and then loosely by DFT, which in a few left the potential's cell as it was.", "In our tests the cohesive energies of 22 transition metals missed by 0.4 eV per atom on average, and a compound carries its elements' errors in proportion.", "The states at the Fermi level are averaged over about 0.1 eV.", "Our list of phases has no other structure of this formula, so none was compared."], "structure": {"cell": {"a": 5.277, "c": 4.273}, "sites": [["Ni", "6h", 0.8222, 0.6444, 0.25], ["Zn", "2c", "1/3", "2/3", 0.25], ["B", "2a", 0, 0, 0]], "relaxed_in": "r²SCAN", "before_relaxation": {"source": "a calculated one from the Alexandria database", "space_group": "P6_3/mmc", "cell": {"a": 5.333, "c": 4.343}, "sites": [["Ni", "6h", 0.8231, 0.6462, 0.25], ["Zn", "2c", "1/3", "2/3", 0.25], ["B", "2a", 0, 0, 0]]}}, "values": {"formation_energy_eV_per_atom": -0.157, "energy_above_hull_meV_per_atom": 121, "cohesive_energy_eV_per_atom": 4.48, "band_gap_eV": 0.0, "states_at_fermi_level_per_eV_per_atom": 0.55, "unenhanced_sommerfeld_coefficient_mJ_per_K2_per_mol_of_atoms": 1.3, "density_g_per_cm3": 8.13, "volume_Å3_per_atom": 10.31, "magnetic_order": "none", "dimensions_of_bonding": 3, "is_polar": false, "nearest_neighbours_Å": {"Ni–B": 1.94, "Ni–Zn": 2.57}, "neighbours": {"Ni": "2 B at 1.94 Å (67° apart), 6 Ni (2 at 2.46 and 4 at 2.68 Å) and 4 Zn (2 at 2.57 and 2 at 2.64 Å)", "Zn": "12 Ni (6 at 2.57 and 6 at 2.64 Å) [anticuboctahedron]", "B": "6 Ni at 1.94 Å and 2 B at 2.14 Å"}, "shortest_distances_of_other_pairs_Å": {"Zn–Zn": 3.72}, "lowest_mixture_of_other_formulas": [{"formula": "Ni3Zn2B", "space_group": "C2/m", "share_of_atoms": 0.462, "formation_energy_eV_per_atom": -0.283, "structure_is_from": "OQMD"}, {"formula": "Ni20Zn3B6", "space_group": "Fm-3m", "share_of_atoms": 0.446, "formation_energy_eV_per_atom": -0.271, "structure_is_from": "the Materials Project"}, {"formula": "Ni2B", "space_group": "I4/mcm", "share_of_atoms": 0.092, "formation_energy_eV_per_atom": -0.288, "structure_is_from": "the Materials Project"}], "energy_above_that_mixture_meV_per_atom": 121}, "notes_on_the_results": {"notes": ["The formation energy is relative to ferromagnetic fcc Ni, hcp Zn and α-rhombohedral B.", "No lower state came from starting with parallel or opposed spins."]}, "run_times": {"relaxation_and_ground_state": ["The learned potential PET-OMat, first guess at the structure, which DFT may not use (10 atoms): 11 s on 4 vCPUs (Intel Xeon).", "r²SCAN single point, 10 runs (10 atoms): from 7 s (392 k-points, light settings) to 38 s (392 k-points, spin-polarised, light settings) on 4 vCPUs (Intel Xeon), summing to 2.6 min.", "r²SCAN single point, 2 runs (20 atoms, spin-polarised, light settings): 13 s (196 k-points) and 13 s (192 k-points) on 16 vCPUs (Intel Xeon).", "r²SCAN relaxation (10 atoms, 441 k-points, 6 steps): 19 s on 4 vCPUs (Intel Xeon).", "r²SCAN relaxation (10 atoms, 1,200 k-points, 5 steps): 8 s on 16 vCPUs (Intel Xeon).", "r²SCAN single point with band energies (10 atoms, 576 k-points, bands at 192 k-points): 10 s on 16 vCPUs (Intel Xeon).", "Together these used 24 vCPU-minutes."]}}